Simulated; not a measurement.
{"material": "CuAu(101) on MoB₂(01−12) (rhombohedral MoB₂ structure)", "family": "metal films on borides", "design": {"metal": "CuAu(101)", "substrate": "MoB2(01-12)"}, "interface": "CuAu(101) on MoB₂(01−12) (rhombohedral MoB₂ structure)", "metal_structure": "L1₀", "model": "A clean film on a clean face, at 0 K. It is strained to a common cell with at least six of its atoms to a layer, and never to a smaller one or a multiple of that, even where the two lattices match, so it usually meets the face at many different sites. The work of adhesion is the work to part them, or twice the metal's surface energy if that is less. The contact angle follows from it by the Young–Dupré equation.", "method": "r²SCAN+rVV10 with PAW at 450 eV, in the DFT code. The learned potential PET-MAD searched for the face's reconstruction and the film's placing, and DFT relaxed the lowest that it found, with the ceramic's lower half held and the film's outer layers rigid. There is no dipole correction. Each material's crystal and surface energy, and an insulator's band edges, were calculated once beforehand, and aren't among this design's timed runs.", "check_against_measurements": {"summary": "The work of adhesion was compared with published wetting, mostly read at second hand (Samsonov 1973, Passerone 2006 and 2007, and others). Nearly all is of liquid drops, whose works were divided by 0.78, the median ratio of the liquids' measured tensions to the calculated surface energies. On 18 pairs, changes were 1.21 J/m² off, against 1.36 for predicting none. All 18 were calculated to wet fully, though 13 were measured at over 90°, perhaps on oxidised faces. Each value is then twice the metal's surface energy, whatever the substrate. With one disputed pair, Cu on TiB₂, the method is no better than predicting no change. The height is unchecked. Those pairs are all on TiB₂, ZrB₂ and HfB₂, so the other borides are unchecked, as are films of Sb, Bi and compounds.", "properties": {"work of adhesion": {"bar": "missed, with an error in a change of 1.21 J/m² where at most 0.45 was allowed, and 55% of signs right where 80% were needed", "least_change_taken_as_resolved": "1.3 J/m²"}}}, "warnings": ["The film is perfectly ordered, and none of its elements is let gather at a face. Its contact angle is only formal."], "caution": "Some of these results are doubtful; see the notes after them.", "work_of_adhesion_J_per_m2": 2.81, "work_to_part_J_per_m2": 2.94, "work_to_part_before_sides_relax_J_per_m2": 3.77, "work_to_part_by_PET_MAD_J_per_m2": 2.13, "given_back_as_sides_relax_J_per_m2": {"film": 0.66, "ceramic": 0.16}, "contact_angle_degrees": 0, "metal_surface_energy_J_per_m2": 1.41, "ceramic_surface_energy_mean_of_both_faces_J_per_m2": 3.27, "first_layer_above_highest_ceramic_atom_angstrom": 1.71, "first_layer_to_nearest_ceramic_atom": {"Au–Mo": {"least_angstrom": 2.64, "mean_angstrom": 2.89, "film_atoms": 5, "film_atoms_near_the_least": 4, "near_means_within_angstrom": 0.35}, "Au–B": {"least_angstrom": 2.23, "mean_angstrom": 2.68, "film_atoms": 5, "film_atoms_near_the_least": 3, "near_means_within_angstrom": 0.35}, "Cu–Mo": {"least_angstrom": 2.58, "mean_angstrom": 2.87, "film_atoms": 5, "film_atoms_near_the_least": 4, "near_means_within_angstrom": 0.35}, "Cu–B": {"least_angstrom": 2.09, "mean_angstrom": 2.36, "film_atoms": 5, "film_atoms_near_the_least": 4, "near_means_within_angstrom": 0.35}}, "in_the_top_angstrom_of_a_cell_of_the_bare_face": "1 Mo and 4 B", "area_angstrom2": 64.7, "film_principal_strains": [0.0684, -0.062], "angle_as_laid_between_film_shortest_in_plane_bond_and_face_shortest_repeat_degrees": 16.6, "k_mesh": [4, 3, 1], "crystals": ["MoB₂ is indexed in R-3m, with a = 3.010 Å, c = 20.848 Å, as DFT relaxed it. It started from the Materials Project's entry mp-2331, which PET-MAD relaxed first.", "CuAu is indexed in P4/mmm, with a = 2.845 Å, c = 3.533 Å, as DFT relaxed it. It started from the Crystallography Open Database's entry 9004223, which PET-MAD relaxed first."], "structure_relaxed_by_PET_MAD": {"cell_angstrom": [[3.01, 7.163, 0.0], [-9.029, 0.0, 0.0], [0.0, 0.0, 28.698]], "elements": ["Mo", "Mo", "Mo", "B", "B", "B", "B", "B", "B", "B", "B", "B", "B", "B", "B", "Mo", "Mo", "Mo", "Mo", "Mo", "Mo", "B", "B", "B", "B", "B", "B", "B", "B", "B", "B", "B", "B", "Mo", "Mo", "Mo", "Mo", "Mo", "Mo", "B", "B", "B", "B", "B", "B", "B", "B", "B", "B", "B", "B", "Mo", "Mo", "Mo", "Mo", "Mo", "Mo", "B", "B", "B", "B", "B", "B", "B", "B", "B", "B", "B", "B", "Mo", "Mo", "Mo", "Cu", "Cu", "Cu", "Cu", "Cu", "Au", "Au", "Au", "Au", "Au", "Cu", "Cu", "Cu", "Cu", "Cu", "Au", "Au", "Au", "Au", "Au", "Cu", "Cu", "Cu", "Cu", "Cu", "Au", "Au", "Au", "Au", "Au", "Cu", "Cu", "Cu", "Cu", "Cu", "Au", "Au", "Au", "Au", "Au"], "positions_angstrom": [[-4.514, 6.334, 5.5], [-1.504, 6.334, 5.5], [1.505, 6.334, 5.5], [-6.019, 0.826, 5.688], [-3.009, 0.826, 5.688], [0.0, 0.826, 5.688], [-4.514, 4.21, 6.178], [-1.504, 4.21, 6.178], [1.506, 4.21, 6.178], [-6.018, 4.948, 6.463], [-3.009, 4.948, 6.463], [0.001, 4.948, 6.463], [-4.514, 1.199, 6.361], [-1.505, 1.199, 6.361], [-7.524, 1.199, 6.361], [-6.019, 2.784, 7.095], [-3.009, 2.784, 7.095], [0.0, 2.784, 7.095], [-6.019, 6.914, 7.822], [-3.009, 6.914, 7.822], [0.0, 6.914, 7.822], [-4.514, 1.432, 8.251], [-1.505, 1.432, 8.251], [-7.524, 1.432, 8.251], [-6.019, 4.78, 8.394], [-3.009, 4.78, 8.394], [0.0, 4.78, 8.394], [-4.514, 5.577, 9.05], [-1.505, 5.577, 9.05], [1.505, 5.577, 9.05], [-6.019, 1.691, 9.107], [-3.009, 1.691, 9.107], [0.0, 1.691, 9.107], [-4.514, 3.424, 9.582], [-1.505, 3.424, 9.582], [-7.524, 3.424, 9.582], [-4.514, 0.387, 10.39], [-1.503, 0.391, 10.389], [-7.522, 0.388, 10.383], [-6.023, 2.093, 10.836], [-3.009, 2.096, 10.834], [0.002, 2.101, 10.835], [-4.516, 5.388, 10.893], [-1.499, 5.384, 10.899], [1.503, 5.388, 10.894], [-6.023, 6.216, 11.568], [-3.008, 6.206, 11.56], [0.003, 6.211, 11.576], [-4.517, 2.359, 11.672], [-1.503, 2.363, 11.682], [-7.523, 2.353, 11.693], [-6.022, 4.06, 12.11], [-3.01, 4.057, 12.111], [0.006, 4.062, 12.129], [-6.008, 1.006, 12.908], [-3.009, 1.025, 12.901], [-0.007, 1.021, 12.883], [-4.518, 2.685, 13.424], [-1.504, 2.717, 13.438], [-7.524, 2.64, 13.485], [-6.03, 6.026, 13.414], [-3.007, 5.986, 13.424], [0.019, 6.003, 13.442], [-4.515, 6.766, 13.912], [-1.501, 6.762, 13.945], [1.509, 6.79, 14.016], [-6.02, 2.912, 14.245], [-3.024, 2.995, 14.225], [0.021, 2.956, 14.302], [-4.569, 4.647, 14.498], [-1.494, 4.661, 14.545], [1.561, 4.64, 14.522], [0.325, 6.363, 16.049], [-3.176, 3.204, 16.318], [-7.777, 1.296, 16.637], [-3.488, 6.556, 15.804], [0.183, 3.576, 16.507], [-1.156, 1.332, 15.584], [-1.784, 5.198, 17.136], [-5.99, 3.286, 16.576], [-1.555, 8.203, 15.624], [-6.002, 6.091, 16.617], [2.608, 7.721, 18.751], [-1.116, 3.23, 18.743], [-5.22, 1.874, 18.663], [-1.392, 6.709, 18.992], [-5.878, 4.836, 18.854], [-2.752, 1.214, 17.95], [-3.58, 3.93, 18.814], [-7.69, 2.686, 18.8], [-3.96, 6.872, 18.594], [0.754, 5.513, 18.591], [0.027, 6.922, 20.982], [-3.585, 2.624, 20.982], [-7.798, 1.191, 20.982], [-4.187, 5.489, 20.982], [0.629, 4.056, 20.982], [-1.177, 1.907, 20.982], [-1.779, 4.773, 20.982], [-5.992, 3.34, 20.982], [-2.381, 7.638, 20.982], [2.434, 6.205, 20.982], [1.684, 7.485, 23.198], [-1.927, 3.187, 23.198], [-6.14, 1.755, 23.198], [-2.529, 6.053, 23.198], [-6.742, 4.62, 23.198], [-3.733, 1.038, 23.198], [-4.335, 3.904, 23.198], [0.481, 2.471, 23.198], [-4.937, 6.769, 23.198], [-0.121, 5.336, 23.198]]}, "structure_relaxed_by_DFT": {"cell_angstrom": [[3.01, 7.163, 0.0], [-9.029, 0.0, 0.0], [0.0, 0.0, 28.698]], "elements": ["Mo", "Mo", "Mo", "B", "B", "B", "B", "B", "B", "B", "B", "B", "B", "B", "B", "Mo", "Mo", "Mo", "Mo", "Mo", "Mo", "B", "B", "B", "B", "B", "B", "B", "B", "B", "B", "B", "B", "Mo", "Mo", "Mo", "Mo", "Mo", "Mo", "B", "B", "B", "B", "B", "B", "B", "B", "B", "B", "B", "B", "Mo", "Mo", "Mo", "Mo", "Mo", "Mo", "B", "B", "B", "B", "B", "B", "B", "B", "B", "B", "B", "B", "Mo", "Mo", "Mo", "Cu", "Cu", "Cu", "Cu", "Cu", "Au", "Au", "Au", "Au", "Au", "Cu", "Cu", "Cu", "Cu", "Cu", "Au", "Au", "Au", "Au", "Au", "Cu", "Cu", "Cu", "Cu", "Cu", "Au", "Au", "Au", "Au", "Au", "Cu", "Cu", "Cu", "Cu", "Cu", "Au", "Au", "Au", "Au", "Au"], "positions_angstrom": [[-4.514, 6.334, 5.5], [-1.504, 6.334, 5.5], [1.505, 6.334, 5.5], [-6.019, 0.826, 5.688], [-3.009, 0.826, 5.688], [0.0, 0.826, 5.688], [-4.514, 4.21, 6.178], [-1.504, 4.21, 6.178], [1.506, 4.21, 6.178], [-6.018, 4.948, 6.463], [-3.009, 4.948, 6.463], [0.001, 4.948, 6.463], [-4.514, 1.199, 6.361], [-1.505, 1.199, 6.361], [-7.524, 1.199, 6.361], [-6.019, 2.784, 7.095], [-3.009, 2.784, 7.095], [0.0, 2.784, 7.095], [-6.019, 6.914, 7.822], [-3.009, 6.914, 7.822], [0.0, 6.914, 7.822], [-4.514, 1.432, 8.251], [-1.505, 1.432, 8.251], [-7.524, 1.432, 8.251], [-6.019, 4.78, 8.394], [-3.009, 4.78, 8.394], [0.0, 4.78, 8.394], [-4.514, 5.577, 9.05], [-1.505, 5.577, 9.05], [1.505, 5.577, 9.05], [-6.019, 1.691, 9.107], [-3.009, 1.691, 9.107], [0.0, 1.691, 9.107], [-4.514, 3.424, 9.582], [-1.505, 3.424, 9.582], [-7.524, 3.424, 9.582], [-4.51, 0.384, 10.4], [-1.506, 0.388, 10.398], [-7.52, 0.387, 10.395], [-6.021, 2.103, 10.825], [-3.008, 2.105, 10.822], [0.004, 2.111, 10.822], [-4.518, 5.389, 10.876], [-1.497, 5.387, 10.887], [1.506, 5.388, 10.88], [-6.019, 6.192, 11.557], [-3.011, 6.188, 11.55], [0.007, 6.187, 11.561], [-4.516, 2.364, 11.669], [-1.503, 2.374, 11.671], [-7.522, 2.362, 11.688], [-6.022, 4.058, 12.114], [-3.008, 4.065, 12.116], [0.008, 4.06, 12.14], [-6.016, 1.011, 12.895], [-3.003, 1.023, 12.883], [0.0, 1.025, 12.86], [-4.518, 2.695, 13.42], [-1.498, 2.727, 13.423], [-7.519, 2.653, 13.485], [-6.024, 6.014, 13.392], [-3.004, 5.986, 13.415], [0.014, 6.0, 13.436], [-4.526, 6.767, 13.923], [-1.498, 6.772, 13.941], [1.517, 6.78, 13.989], [-6.012, 2.906, 14.262], [-3.022, 3.0, 14.218], [0.026, 2.959, 14.314], [-4.57, 4.645, 14.494], [-1.493, 4.644, 14.53], [1.568, 4.64, 14.511], [0.334, 6.378, 16.042], [-3.169, 3.22, 16.288], [-7.811, 1.332, 16.497], [-3.468, 6.624, 15.726], [0.149, 3.594, 16.472], [-1.226, 1.351, 15.489], [-1.8, 5.244, 17.079], [-5.977, 3.3, 16.547], [-1.502, 8.195, 15.658], [-6.005, 6.164, 16.568], [2.67, 7.745, 18.718], [-1.056, 3.318, 18.715], [-5.156, 1.9, 18.6], [-1.341, 6.779, 18.885], [-5.848, 4.853, 18.76], [-2.652, 1.282, 17.945], [-3.548, 3.953, 18.75], [-7.653, 2.645, 18.703], [-3.921, 6.892, 18.489], [0.764, 5.49, 18.551], [0.002, 6.91, 20.875], [-3.609, 2.612, 20.875], [-7.822, 1.179, 20.875], [-4.211, 5.477, 20.875], [0.604, 4.044, 20.875], [-1.201, 1.895, 20.875], [-1.803, 4.761, 20.875], [-6.017, 3.328, 20.875], [-2.405, 7.626, 20.875], [2.41, 6.193, 20.875], [1.66, 7.473, 23.091], [-1.951, 3.175, 23.091], [-6.165, 1.743, 23.091], [-2.553, 6.041, 23.091], [-6.767, 4.608, 23.091], [-3.757, 1.026, 23.091], [-4.359, 3.892, 23.091], [0.456, 2.459, 23.091], [-4.961, 6.757, 23.091], [-0.146, 5.324, 23.091]]}, "work_of_adhesion_is_capped": "The calculated work to part is larger than the metal's own work of cohesion, so the work of adhesion is the latter. The work to part is the interface's, and a margin of under about 0.1 J/m² doesn't settle which would break first.", "notes_on_the_results": {"warnings": ["The first layer's atoms have moved sideways against one another by 0.7 Å in rms, so that layer has turned or rearranged under the rest of the film, and the results are for that structure. In PET-MAD this placing takes 2.13 J/m² to part, against a median of 2.24 for all 16."]}, "run_times": ["search of a film's placings with PET-MAD (112 atoms): 132 s on 16 vCPUs (AMD EPYC).", "r²SCAN+rVV10 relaxation of a slab, 5 runs (40 to 112 atoms): 49 to 820 s each on 16 vCPUs (AMD EPYC, Intel Xeon)."]}